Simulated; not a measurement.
{"formula": "LiTi2CoIr2Al2", "space_group": "P-4m2", "property": "relaxed structure and formation energy", "method": {"name": "r²SCAN", "program": "dft", "known_error": "On magnetic metals in our tests, it missed measured formation enthalpies by 0.08 eV per atom and volumes by 2% on average. Its competing phases and elements may have used any of our builds. Put on one zero, their energies agreed within 0.13 meV per atom in nine of ten, but about one magnetic run in fifty ended in another state."}, "notes": ["A learned potential took the relaxation's first steps, and DFT finished it. No distortion of lower symmetry was looked for, except any that an order of spins or orbitals brings, so the crystal may be unstable against one.", "The values with spin–orbit coupling rest on a further run, with no atom moved and the spins started along c. All the others leave it out.", "The hull is built from a list of measured and predicted phases of these elements, in the same method. Most of those were relaxed by a learned potential and then loosely by DFT, which in a few left the potential's cell as it was.", "In our tests the cohesive energies of 22 transition metals missed by 0.4 eV per atom on average, and a compound carries its elements' errors in proportion.", "The states at the Fermi level are averaged over about 0.1 eV.", "A label such as Ir1 counts that element's sites, in the structure's order.", "Our list of phases has no other structure of this formula, so none was compared.", "r²SCAN puts the magnetic metals Cr, Fe and Co too low in energy beside many of their compounds, so one that has been made can seem unstable, most of all where that element is among its competing phases. In our tests, the formation energies of CoSb, Co₂P, Zr₂Co, HfCo₂, FeGe, FeSi and Cr₃Si lay about 0.1 to 0.2 eV per atom above measured ones, but those of Pt's alloys with Cr or Fe (CrPt₃, FePt, FePt₃ and Fe₃Pt) lay about as far below.", "r²SCAN can give a metal moments that are too large, or that the real one lacks, and can choose the wrong order."], "values": {"formation_energy_eV_per_atom": -0.839, "energy_above_hull_meV_per_atom": 6, "cohesive_energy_eV_per_atom": 5.48, "band_gap_eV": 0.0, "states_at_fermi_level_per_eV_per_atom": 0.59, "unenhanced_sommerfeld_coefficient_mJ_per_K2_per_mol_of_atoms": 1.39, "density_g_per_cm3": 9.08, "volume_Å3_per_atom": 13.71, "magnetic_order": "antiferromagnetic", "kind_of_order_is_decided_in_this_method": true, "net_moment_μB_per_formula_unit": 0.0, "formation_energy_with_spin_orbit_eV_per_atom": -0.835, "band_gap_with_spin_orbit_eV": 0.0, "states_at_fermi_level_with_spin_orbit_per_eV_per_atom": 0.58, "dimensions_of_bonding": 3, "is_polar": false, "nearest_neighbours_Å": {"Ti–Co": 2.6, "Ti–Ir": 2.6, "Co–Al": 2.61, "Ir–Al": 2.61, "Li–Al": 2.62}, "neighbours": {"Li": "4 Al at 2.62 Å, 4 Ti at 2.62 Å and 6 Ir (4 at 3.01 and 2 at 3.02 Å)", "Ti": "2 Co at 2.60 Å, 4 Ir (2 at 2.60 and 2 at 2.62 Å), 2 Li at 2.62 Å and 6 Al (1 at 3.00, 4 at 3.01 and 1 at 3.05 Å)", "Co": "4 Ti at 2.60 Å, 4 Al at 2.61 Å and 6 Ir (4 at 3.01 and 2 at 3.02 Å)", "Ir1": "4 Al at 2.62 Å, 4 Ti at 2.62 Å, 4 Li at 3.01 Å and 2 Co at 3.02 Å", "Ir2": "4 Ti at 2.60 Å, 4 Al at 2.61 Å, 4 Co at 3.01 Å and 2 Li at 3.02 Å", "Al": "2 Co at 2.61 Å, 4 Ir (2 at 2.61 and 2 at 2.62 Å), 2 Li at 2.62 Å and 6 Ti (1 at 3.00, 4 at 3.01 and 1 at 3.05 Å)"}, "lowest_mixture_of_other_formulas": [{"formula": "TiCoIrAl", "space_group": "F-43m", "share_of_atoms": 0.5, "formation_energy_eV_per_atom": -0.901, "structure_is_from": "Alexandria"}, {"formula": "LiTiIrAl", "space_group": "F-43m", "share_of_atoms": 0.5, "formation_energy_eV_per_atom": -0.79, "structure_is_from": "OQMD"}], "energy_above_that_mixture_meV_per_atom": 6}, "structure": {"cell": {"a": 4.26, "c": 6.046}, "sites": [["Li", "1a", 0, 0, 0], ["Ti", "2g", 0, 0.5, 0.2527], ["Co", "1c", 0.5, 0.5, 0.5], ["Ir", "1b", 0.5, 0.5, 0], ["Ir", "1d", 0, 0, 0.5], ["Al", "2g", 0, 0.5, 0.7481]], "relaxed_in": "r²SCAN", "before_relaxation": {"source": "a calculated one from the Open Quantum Materials Database", "space_group": "P-4m2", "cell": {"a": 4.266, "c": 6.045}, "sites": [["Li", "1a", 0, 0, 0], ["Ti", "2g", 0, 0.5, 0.2533], ["Co", "1c", 0.5, 0.5, 0.5], ["Ir", "1b", 0.5, 0.5, 0], ["Ir", "1d", 0, 0, 0.5], ["Al", "2g", 0, 0.5, 0.7509]]}}, "notes_on_the_results": {"notes": ["The formation energy is relative to bcc Li, ω-Ti (lower in r²SCAN than its usual form), ferromagnetic fcc Co (lower in r²SCAN than its usual form), fcc Ir and fcc Al."]}, "run_times": {"relaxation_and_ground_state": ["The learned potential PET-OMat, first guess at the structure, which DFT may not use (8 atoms): 11 s on 4 vCPUs (AMD EPYC).", "r²SCAN single point, 9 runs: from 5 s (8 atoms, 256 k-points, light settings) to 31 s (16 atoms, 128 k-points, spin-polarised, light settings) on 4 vCPUs (AMD EPYC), summing to 2.3 min.", "r²SCAN single point (16 atoms, 384 k-points, spin-polarised): 28 s on 16 vCPUs (Intel Xeon).", "r²SCAN relaxation, 2 runs (spin-polarised): 36 s (16 atoms, 384 k-points, 4 steps) and 43 s (8 atoms, 360 k-points, 5 steps) on 16 vCPUs (Intel Xeon).", "r²SCAN single point with band energies (16 atoms, 384 k-points, bands at 113 k-points, spin-polarised): 56 s on 16 vCPUs (Intel Xeon).", "r²SCAN single point with density of states (16 atoms, 5×5×5 k-mesh, 10×10×10 k-mesh for the density of states, spin-polarised): 16 s on 16 vCPUs (AMD EPYC).", "r²SCAN+SOC single point with density of states (16 atoms, 5×5×5 k-mesh, 10×10×10 k-mesh for the density of states): 56 s on 16 vCPUs (Intel Xeon).", "Together these used 73 vCPU-minutes."]}}